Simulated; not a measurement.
{"material": "amorphous Al₀.₉B₀.₁O₁.₂₉N₀.₁₄ on GaN", "family": "amorphous insulators on GaN and silicon carbide", "design": {"channel": "GaN", "host": "Al", "guest": "B", "share": 0.1, "nitrogen": 0.1}, "what": "one periodic stack of amorphous Al₀.₉B₀.₁O₁.₂₉N₀.₁₄ and GaN(0001), with two interfaces", "formula": "Al50Ga120B5H18N129O78", "method": "Quenched from the melt with the learned potential PET-MAD, and partly relaxed in r²SCAN with the channel's inner planes held. The barriers use this stack's line-up, HSE06 edges for the channel, and dielectric-dependent PBE0 edges for the vibrating glass. The channel is two mirrored halves, whose backs are capped with hydrogen and face each other across a gap.", "check_against_measurements": {"summary": "Barriers for holes were compared with 18 photoemission values from three groups, mostly of simple oxides on GaN. A change of insulator within one group's values was 0.63 eV off, against 1.03 eV for predicting no change, but among the metal oxides alone it was hardly better than predicting no change. Barriers for electrons failed the same check (1.6 eV off, no better than no change), and oxynitrides, the interface's own dipole and the other properties are unchecked.", "properties": {"barrier for holes": {"bar": "missed, with an error in a change of 0.63 eV, where 0.5 was allowed and predicting no change gives 1.03", "least_change_taken_as_resolved": "0.65 eV"}}, "failed": {"barrier for electrons": "an error in a change of 1.63 eV, against a bar of 0.50 and 1.60 for predicting no change"}}, "known_limit": "Against 12 measured cases on GaN and SiC, ten of this method's conduction edges were within about 0.8 eV, as often high as low. MgO's was about 3 eV too low, and that of an oxide of Al and Ti 1.5 eV too high. So a change in the barrier for electrons between insulators was no better than predicting none.", "caveats": ["By our own rule, a cell is partly crystallised if its cations' strongest Bragg peak is over half a perfect crystal's. Glassy ones have 0.15 to 0.4 of it, and some lie between.", "The hybrid's gaps of these glasses can miss those of real films by about 2 eV either way. Silica's is 9.9 eV against a measured 8.9 (Afanas'ev and Stesmans, 2000), and MgO's barriers on GaN are 2.3 eV for holes and 0.1 for electrons, against a measured 1.2 and 2.8 (Supardan and colleagues, 2019)."], "against_photoemission": "This very pair wasn't compared. In the check's Al₂O₃ on GaN, the insulator's conduction edge over the channel's valence edge is 0.13 eV above the median of 3 series of measurements (whose values span 0.8 eV), and the barrier for holes is within 0.1 eV of the median of 2 series of measurements (whose values span 0.8 eV). Nitrogen moves the valence edge, and this design may miss by another amount.", "quench_ps": 13.8, "partly_crystallised": false, "strongest_bragg_peak_of_the_cations": 0.165, "barriers_ev": {"electrons": 2.873, "holes": 0.731}, "r2scan_gap_at_one_k_point_ev": 0.393, "largest_force_left_ev_angstrom": 0.067, "structure_from_learned_potential": {"lattice_angstrom": [[9.567, 5.524, 0.0], [-9.567, 5.524, 0.0], [0.0, 0.0, 47.503]], "sites_fractional": [["Ga", 0.002, 0.4977, 0.5895], ["Ga", 0.1673, 0.834, 0.5898], ["Ga", 0.9994, 0.9976, 0.5897], ["Ga", 0.1642, 0.3289, 0.5899], ["Ga", 0.3337, 0.6623, 0.59], ["Ga", 0.3327, 0.1631, 0.5902], ["Ga", 0.5005, 0.4868, 0.5942], ["Ga", 0.6678, 0.8309, 0.5896], ["Ga", 0.5031, 0.998, 0.5905], ["Ga", 0.665, 0.3259, 0.5888], ["Ga", 0.8328, 0.6645, 0.5891], ["Ga", 0.831, 0.1656, 0.5896], ["N", 0.169, 0.6668, 0.5772], ["N", 0.335, 0.997, 0.5774], ["N", 0.1674, 0.1652, 0.5769], ["N", 0.3356, 0.4951, 0.5787], ["N", 0.499, 0.8273, 0.5773], ["N", 0.4986, 0.3263, 0.5762], ["N", 0.6627, 0.6598, 0.5782], ["N", 0.8323, 0.9987, 0.5766], ["N", 0.6668, 0.1618, 0.5754], ["N", 0.8338, 0.4971, 0.5776], ["N", 0.9999, 0.831, 0.5759], ["N", 0.9994, 0.332, 0.5763], ["Ga", 0.1673, 0.6672, 0.5358], ["Ga", 0.334, 0.0, 0.5361], ["Ga", 0.1671, 0.1666, 0.5358], ["Ga", 0.3345, 0.4991, 0.5367], ["Ga", 0.4999, 0.8328, 0.5359], ["Ga", 0.4995, 0.3327, 0.5358], ["Ga", 0.6653, 0.6649, 0.5364], ["Ga", 0.8333, 0.0001, 0.5357], ["Ga", 0.6668, 0.1659, 0.5352], ["Ga", 0.8334, 0.4995, 0.5358], ["Ga", 0.0002, 0.8334, 0.5354], ["Ga", 0.9998, 0.333, 0.5355], ["N", 0.0, 0.5, 0.5225], ["N", 0.1667, 0.8333, 0.5225], ["N", 0.0, 0.0, 0.5225], ["N", 0.1667, 0.3333, 0.5225], ["N", 0.3333, 0.6667, 0.5225], ["N", 0.3333, 0.1667, 0.5225], ["N", 0.5, 0.5, 0.5225], ["N", 0.6667, 0.8333, 0.5225], ["N", 0.5, 0.0, 0.5225], ["N", 0.6667, 0.3333, 0.5225], ["N", 0.8333, 0.6667, 0.5225], ["N", 0.8333, 0.1667, 0.5225], ["Ga", 0.0, 0.5, 0.4813], ["Ga", 0.1667, 0.8333, 0.4813], ["Ga", 0.0, 0.0, 0.4813], ["Ga", 0.1667, 0.3333, 0.4813], ["Ga", 0.3333, 0.6667, 0.4813], ["Ga", 0.3333, 0.1667, 0.4813], ["Ga", 0.5, 0.5, 0.4813], ["Ga", 0.6667, 0.8333, 0.4813], ["Ga", 0.5, 0.0, 0.4813], ["Ga", 0.6667, 0.3333, 0.4813], ["Ga", 0.8333, 0.6667, 0.4813], ["Ga", 0.8333, 0.1667, 0.4813], ["N", 0.1667, 0.6667, 0.4678], ["N", 0.3333, 1.0, 0.4678], ["N", 0.1667, 0.1667, 0.4678], ["N", 0.3333, 0.5, 0.4678], ["N", 0.5, 0.8333, 0.4678], ["N", 0.5, 0.3333, 0.4678], ["N", 0.6667, 0.6667, 0.4678], ["N", 0.8333, 1.0, 0.4678], ["N", 0.6667, 0.1667, 0.4678], ["N", 0.8333, 0.5, 0.4678], ["N", 0.0, 0.8333, 0.4678], ["N", 1.0, 0.3333, 0.4678], ["Ga", 0.1667, 0.6667, 0.4266], ["Ga", 0.3333, 1.0, 0.4266], ["Ga", 0.1667, 0.1667, 0.4266], ["Ga", 0.3333, 0.5, 0.4266], ["Ga", 0.5, 0.8333, 0.4266], ["Ga", 0.5, 0.3333, 0.4266], ["Ga", 0.6667, 0.6667, 0.4266], ["Ga", 0.8333, 1.0, 0.4266], ["Ga", 0.6667, 0.1667, 0.4266], ["Ga", 0.8333, 0.5, 0.4266], ["Ga", 0.0, 0.8333, 0.4266], ["Ga", 1.0, 0.3333, 0.4266], ["N", 0.0, 0.5, 0.4132], ["N", 0.1667, 0.8333, 0.4132], ["N", 0.0, 0.0, 0.4132], ["N", 0.1667, 0.3333, 0.4132], ["N", 0.3333, 0.6667, 0.4132], ["N", 0.3333, 0.1667, 0.4132], ["N", 0.5, 0.5, 0.4132], ["N", 0.6667, 0.8333, 0.4132], ["N", 0.5, 0.0, 0.4132], ["N", 0.6667, 0.3333, 0.4132], ["N", 0.8333, 0.6667, 0.4132], ["N", 0.8333, 0.1667, 0.4132], ["Ga", 0.0, 0.5, 0.372], ["Ga", 0.1667, 0.8333, 0.372], ["Ga", 0.0, 0.0, 0.372], ["Ga", 0.1667, 0.3333, 0.372], ["Ga", 0.3333, 0.6667, 0.372], ["Ga", 0.3333, 0.1667, 0.372], ["Ga", 0.5, 0.5, 0.372], ["Ga", 0.6667, 0.8333, 0.372], ["Ga", 0.5, 0.0, 0.372], ["Ga", 0.6667, 0.3333, 0.372], ["Ga", 0.8333, 0.6667, 0.372], ["Ga", 0.8333, 0.1667, 0.372], ["N", 0.1667, 0.6667, 0.3585], ["N", 0.3333, 1.0, 0.3585], ["N", 0.1667, 0.1667, 0.3585], ["N", 0.3333, 0.5, 0.3585], ["N", 0.5, 0.8333, 0.3585], ["N", 0.5, 0.3333, 0.3585], ["N", 0.6667, 0.6667, 0.3585], ["N", 0.8333, 1.0, 0.3585], ["N", 0.6667, 0.1667, 0.3585], ["N", 0.8333, 0.5, 0.3585], ["N", 0.0, 0.8333, 0.3585], ["N", 1.0, 0.3333, 0.3585], ["H", 0.3333, 1.0, 0.337], ["H", 0.1667, 0.1667, 0.337], ["H", 0.3333, 0.5, 0.337], ["H", 0.5, 0.8333, 0.337], ["H", 0.6667, 0.6667, 0.337], ["H", 0.6667, 0.1667, 0.337], ["H", 0.8333, 0.5, 0.337], ["H", 0.0, 0.8333, 0.337], ["H", 1.0, 0.3333, 0.337], ["Ga", 0.002, 0.4983, 0.0016], ["Ga", 0.1678, 0.8452, 0.9976], ["Ga", 0.9947, 0.9971, 0.9961], ["Ga", 0.171, 0.3405, 0.0008], ["Ga", 0.3433, 0.686, 0.001], ["Ga", 0.3318, 0.1731, 0.9988], ["Ga", 0.4969, 0.5026, 0.9999], ["Ga", 0.6725, 0.8377, 0.0036], ["Ga", 0.4941, 0.9849, 0.0004], ["Ga", 0.6627, 0.3396, 0.9992], ["Ga", 0.8444, 0.6673, 0.0009], ["Ga", 0.8382, 0.1682, 0.0013], ["N", 0.1679, 0.6744, 0.0112], ["N", 0.3374, 0.0063, 0.0127], ["N", 0.1612, 0.1663, 0.0125], ["N", 0.3356, 0.5119, 0.0136], ["N", 0.5096, 0.835, 0.0179], ["N", 0.4973, 0.3359, 0.0136], ["N", 0.6724, 0.6667, 0.0118], ["N", 0.8382, 0.0021, 0.0145], ["N", 0.6634, 0.1654, 0.0098], ["N", 0.834, 0.4967, 0.0146], ["N", 0.004, 0.8401, 0.0135], ["N", 0.0029, 0.3348, 0.015], ["Ga", 0.1668, 0.6684, 0.054], ["Ga", 0.3337, 0.0011, 0.054], ["Ga", 0.165, 0.1656, 0.0538], ["Ga", 0.3337, 0.5017, 0.0547], ["Ga", 0.501, 0.8335, 0.0571], ["Ga", 0.4992, 0.3329, 0.0546], ["Ga", 0.6674, 0.6661, 0.0543], ["Ga", 0.8355, 0.0006, 0.0551], ["Ga", 0.6659, 0.1665, 0.0536], ["Ga", 0.8332, 0.4993, 0.0551], ["Ga", 0.0015, 0.8355, 0.0543], ["Ga", 0.0008, 0.3335, 0.0554], ["N", 0.0, 0.5, 0.0681], ["N", 0.1667, 0.8333, 0.0681], ["N", 0.0, 0.0, 0.0681], ["N", 0.1667, 0.3333, 0.0681], ["N", 0.3333, 0.6667, 0.0681], ["N", 0.3333, 0.1667, 0.0681], ["N", 0.5, 0.5, 0.0681], ["N", 0.6667, 0.8333, 0.0681], ["N", 0.5, 0.0, 0.0681], ["N", 0.6667, 0.3333, 0.0681], ["N", 0.8333, 0.6667, 0.0681], ["N", 0.8333, 0.1667, 0.0681], ["Ga", 0.0, 0.5, 0.1093], ["Ga", 0.1667, 0.8333, 0.1093], ["Ga", 0.0, 0.0, 0.1093], ["Ga", 0.1667, 0.3333, 0.1093], ["Ga", 0.3333, 0.6667, 0.1093], ["Ga", 0.3333, 0.1667, 0.1093], ["Ga", 0.5, 0.5, 0.1093], ["Ga", 0.6667, 0.8333, 0.1093], ["Ga", 0.5, 0.0, 0.1093], ["Ga", 0.6667, 0.3333, 0.1093], ["Ga", 0.8333, 0.6667, 0.1093], ["Ga", 0.8333, 0.1667, 0.1093], ["N", 0.1667, 0.6667, 0.1228], ["N", 0.3333, 1.0, 0.1228], ["N", 0.1667, 0.1667, 0.1228], ["N", 0.3333, 0.5, 0.1228], ["N", 0.5, 0.8333, 0.1228], ["N", 0.5, 0.3333, 0.1228], ["N", 0.6667, 0.6667, 0.1228], ["N", 0.8333, 1.0, 0.1228], ["N", 0.6667, 0.1667, 0.1228], ["N", 0.8333, 0.5, 0.1228], ["N", 0.0, 0.8333, 0.1228], ["N", 1.0, 0.3333, 0.1228], ["Ga", 0.1667, 0.6667, 0.164], ["Ga", 0.3333, 1.0, 0.164], ["Ga", 0.1667, 0.1667, 0.164], ["Ga", 0.3333, 0.5, 0.164], ["Ga", 0.5, 0.8333, 0.164], ["Ga", 0.5, 0.3333, 0.164], ["Ga", 0.6667, 0.6667, 0.164], ["Ga", 0.8333, 1.0, 0.164], ["Ga", 0.6667, 0.1667, 0.164], ["Ga", 0.8333, 0.5, 0.164], ["Ga", 0.0, 0.8333, 0.164], ["Ga", 1.0, 0.3333, 0.164], ["N", 0.0, 0.5, 0.1775], ["N", 0.1667, 0.8333, 0.1775], ["N", 0.0, 0.0, 0.1775], ["N", 0.1667, 0.3333, 0.1775], ["N", 0.3333, 0.6667, 0.1775], ["N", 0.3333, 0.1667, 0.1775], ["N", 0.5, 0.5, 0.1775], ["N", 0.6667, 0.8333, 0.1775], ["N", 0.5, 0.0, 0.1775], ["N", 0.6667, 0.3333, 0.1775], ["N", 0.8333, 0.6667, 0.1775], ["N", 0.8333, 0.1667, 0.1775], ["Ga", 0.0, 0.5, 0.2187], ["Ga", 0.1667, 0.8333, 0.2187], ["Ga", 0.0, 0.0, 0.2187], ["Ga", 0.1667, 0.3333, 0.2187], ["Ga", 0.3333, 0.6667, 0.2187], ["Ga", 0.3333, 0.1667, 0.2187], ["Ga", 0.5, 0.5, 0.2187], ["Ga", 0.6667, 0.8333, 0.2187], ["Ga", 0.5, 0.0, 0.2187], ["Ga", 0.6667, 0.3333, 0.2187], ["Ga", 0.8333, 0.6667, 0.2187], ["Ga", 0.8333, 0.1667, 0.2187], ["N", 0.1667, 0.6667, 0.2322], ["N", 0.3333, 1.0, 0.2322], ["N", 0.1667, 0.1667, 0.2322], ["N", 0.3333, 0.5, 0.2322], ["N", 0.5, 0.8333, 0.2322], ["N", 0.5, 0.3333, 0.2322], ["N", 0.6667, 0.6667, 0.2322], ["N", 0.8333, 1.0, 0.2322], ["N", 0.6667, 0.1667, 0.2322], ["N", 0.8333, 0.5, 0.2322], ["N", 0.0, 0.8333, 0.2322], ["N", 1.0, 0.3333, 0.2322], ["H", 0.3333, 1.0, 0.2536], ["H", 0.1667, 0.1667, 0.2536], ["H", 0.3333, 0.5, 0.2536], ["H", 0.5, 0.8333, 0.2536], ["H", 0.6667, 0.6667, 0.2536], ["H", 0.6667, 0.1667, 0.2536], ["H", 0.8333, 0.5, 0.2536], ["H", 0.0, 0.8333, 0.2536], ["H", 1.0, 0.3333, 0.2536], ["Al", 0.5256, 0.9168, 0.7592], ["Al", 0.3988, 0.753, 0.7072], ["O", 0.6964, 0.3841, 0.8608], ["O", 0.2408, 0.0555, 0.9076], ["Al", 0.3644, 0.2259, 0.8467], ["Al", 0.1505, 0.4729, 0.6466], ["O", 0.4679, 0.7593, 0.6693], ["O", 0.837, 0.8303, 0.6788], ["O", 0.6446, 0.4639, 0.7847], ["Al", 0.4032, 0.8565, 0.8495], ["O", 0.22, 0.7065, 0.9189], ["B", 0.089, 0.9734, 0.8451], ["O", 0.4505, 0.1564, 0.866], ["O", 0.2663, 0.7956, 0.7051], ["O", 0.8926, 0.9319, 0.7737], ["O", 0.8075, 0.3532, 0.6758], ["Al", 0.4872, 0.6281, 0.8226], ["Al", 0.2315, 0.1112, 0.7131], ["Al", 0.0034, 0.6701, 0.8341], ["O", 0.0661, 0.7886, 0.7302], ["O", 0.6788, 0.0494, 0.6719], ["O", 0.1207, 0.3195, 0.6287], ["O", 0.5629, 0.0073, 0.8629], ["Al", 0.7606, 0.6407, 0.7962], ["Al", 0.1622, 0.1462, 0.8906], ["O", 0.6856, 0.8366, 0.6297], ["Al", 0.277, 0.0212, 0.8003], ["Al", 0.3551, 0.0189, 0.8898], ["O", 0.5397, 0.2275, 0.6749], ["O", 0.966, 0.4422, 0.9633], ["O", 0.029, 0.8413, 0.836], ["O", 0.8578, 0.6867, 0.6287], ["O", 0.9554, 0.2906, 0.9129], ["Al", 0.2614, 0.4329, 0.7009], ["Al", 0.7091, 0.2056, 0.6509], ["B", 0.4157, 0.1193, 0.7569], ["B", 0.5318, 0.8329, 0.9537], ["O", 0.3037, 0.1993, 0.9613], ["N", 0.3525, 0.5843, 0.7233], ["B", 0.8331, 0.1859, 0.9016], ["O", 0.4653, 0.489, 0.9618], ["Al", 0.594, 0.9083, 0.6487], ["Al", 0.9439, 0.0727, 0.7483], ["Al", 0.9559, 0.9858, 0.6952], ["Al", 0.6634, 0.2996, 0.7019], ["O", 0.2173, 0.0771, 0.8302], ["O", 0.0103, 0.6518, 0.6771], ["O", 0.7324, 0.1985, 0.7212], ["O", 0.9974, 0.5931, 0.8685], ["Al", 0.4101, 0.4548, 0.8847], ["O", 0.9238, 0.6669, 0.9657], ["O", 0.0296, 0.5288, 0.6292], ["Al", 0.3516, 0.6661, 0.9078], ["Al", 0.7188, 0.8731, 0.7851], ["O", 0.4159, 0.5179, 0.7886], ["O", 0.4798, 0.5573, 0.8551], ["O", 0.5107, 0.7834, 0.927], ["Al", 0.6715, 0.4025, 0.8248], ["Al", 0.9812, 0.1558, 0.6433], ["O", 0.056, 0.0207, 0.7321], ["O", 0.1547, 0.8962, 0.7771], ["N", 0.9672, 0.9578, 0.9544], ["Al", 0.0122, 0.322, 0.9473], ["O", 0.4087, 0.7353, 0.8222], ["N", 0.7556, 0.0422, 0.9106], ["O", 0.1435, 0.8377, 0.6297], ["O", 0.4738, 0.3996, 0.9138], ["N", 0.3374, 0.7771, 0.7641], ["Al", 0.4031, 0.6313, 0.7593], ["Al", 0.3127, 0.8618, 0.9409], ["O", 0.2072, 0.9144, 0.9591], ["O", 0.9326, 0.4749, 0.7287], ["O", 0.824, 0.9952, 0.7206], ["O", 0.5408, 0.9106, 0.7213], ["Al", 0.8804, 0.309, 0.7435], ["O", 0.1509, 0.2059, 0.9235], ["O", 0.9785, 0.2382, 0.7542], ["Al", 0.854, 0.4978, 0.9499], ["N", 0.4175, 0.8359, 0.9685], ["O", 0.8875, 0.1633, 0.964], ["O", 0.2631, 0.2805, 0.7074], ["O", 0.7884, 0.2447, 0.8798], ["O", 0.5047, 0.4375, 0.6304], ["B", 0.3826, 0.6362, 0.655], ["O", 0.6885, 0.0191, 0.7838], ["Al", 0.6715, 0.1734, 0.7873], ["O", 0.1172, 0.6503, 0.8132], ["O", 0.6764, 0.4113, 0.9621], ["Al", 0.8277, 0.007, 0.9435], ["Al", 0.0023, 0.669, 0.6409], ["Al", 0.1079, 0.7308, 0.893], ["Al", 0.7041, 0.0384, 0.7079], ["Al", 0.6298, 0.1908, 0.8583], ["O", 0.9845, 0.1391, 0.6785], ["O", 0.1793, 0.3795, 0.9622], ["O", 0.5342, 0.9937, 0.6276], ["O", 0.6428, 0.2848, 0.6264], ["O", 0.2559, 0.8573, 0.8712], ["O", 0.313, 0.4956, 0.9095], ["N", 0.1396, 0.9807, 0.6828], ["O", 0.1002, 0.4489, 0.6828], ["Al", 0.2814, 0.758, 0.8008], ["Al", 0.1617, 0.0043, 0.6449], ["O", 0.0489, 0.0261, 0.8662], ["O", 0.4862, 0.3547, 0.8249], ["O", 0.8248, 0.5759, 0.8223], ["O", 0.8588, 0.6733, 0.7653], ["O", 0.2871, 0.2871, 0.8701], ["Al", 0.1665, 0.0534, 0.9422], ["Al", 0.4562, 0.3721, 0.788], ["O", 0.3115, 0.636, 0.6304], ["O", 0.0203, 0.7939, 0.9117], ["N", 0.3371, 0.0513, 0.7329], ["O", 0.8349, 0.4846, 0.915], ["Al", 0.001, 0.8535, 0.757], ["Al", 0.8389, 0.8314, 0.6433], ["Al", 0.4956, 0.2855, 0.644], ["O", 0.8383, 0.1784, 0.6292], ["O", 0.3537, 0.9288, 0.8172], ["Al", 0.3101, 0.3585, 0.9403], ["O", 0.328, 0.5072, 0.6656], ["O", 0.7272, 0.6709, 0.9343], ["O", 0.3243, 0.1449, 0.6302], ["O", 0.4439, 0.9797, 0.916], ["Al", 0.5714, 0.9321, 0.8977], ["O", 0.5744, 0.7782, 0.7636], ["O", 0.6764, 0.7309, 0.8093], ["Al", 0.9064, 0.7744, 0.9384], ["Al", 0.7826, 0.4848, 0.7529], ["Al", 0.2436, 0.8545, 0.7429], ["O", 0.7895, 0.3363, 0.7714], ["Al", 0.8442, 0.4362, 0.8821], ["O", 0.4377, 0.7709, 0.8789], ["Al", 0.9646, 0.4828, 0.6921], ["Al", 0.6016, 0.499, 0.9395], ["N", 0.9977, 0.0015, 0.6294], ["O", 0.6564, 0.2299, 0.8205], ["Al", 0.1203, 0.8128, 0.6952], ["N", 0.3821, 0.1883, 0.7791], ["O", 0.6663, 0.8873, 0.9646], ["O", 0.6635, 0.416, 0.7258], ["O", 0.5211, 0.0827, 0.7653]]}, "structure_after_r2scan": {"lattice_angstrom": [[9.567, 5.524, 0.0], [-9.567, 5.524, 0.0], [0.0, 0.0, 47.503]], "sites_fractional": [["Ga", 0.0023, 0.4981, 0.59], ["Ga", 0.1672, 0.8342, 0.5902], ["Ga", 0.999, 0.9977, 0.5902], ["Ga", 0.164, 0.3291, 0.5903], ["Ga", 0.334, 0.663, 0.5904], ["Ga", 0.3326, 0.1632, 0.5906], ["Ga", 0.5004, 0.4868, 0.5942], ["Ga", 0.667, 0.8315, 0.59], ["Ga", 0.5016, 0.9965, 0.5906], ["Ga", 0.6647, 0.3252, 0.5892], ["Ga", 0.8328, 0.665, 0.5896], ["Ga", 0.8304, 0.166, 0.5902], ["N", 0.1693, 0.6672, 0.5774], ["N", 0.3343, 0.9972, 0.5774], ["N", 0.1674, 0.1655, 0.577], ["N", 0.3351, 0.4952, 0.5788], ["N", 0.4989, 0.8266, 0.577], ["N", 0.4988, 0.3259, 0.5762], ["N", 0.6631, 0.6606, 0.5784], ["N", 0.832, 0.9993, 0.5768], ["N", 0.6663, 0.1613, 0.5756], ["N", 0.8336, 0.4972, 0.5779], ["N", 0.9998, 0.8312, 0.576], ["N", 0.9992, 0.3323, 0.5765], ["Ga", 0.1674, 0.6673, 0.5361], ["Ga", 0.3338, 0.0, 0.5362], ["Ga", 0.1671, 0.1667, 0.536], ["Ga", 0.3343, 0.4991, 0.5369], ["Ga", 0.4999, 0.8326, 0.536], ["Ga", 0.4995, 0.3326, 0.5359], ["Ga", 0.6653, 0.6652, 0.5367], ["Ga", 0.8332, 0.0003, 0.536], ["Ga", 0.6668, 0.1658, 0.5354], ["Ga", 0.8333, 0.4996, 0.5361], ["Ga", 0.0002, 0.8334, 0.5356], ["Ga", 0.9997, 0.333, 0.5357], ["N", 0.0, 0.5, 0.5225], ["N", 0.1667, 0.8333, 0.5225], ["N", 0.0, 0.0, 0.5225], ["N", 0.1667, 0.3333, 0.5225], ["N", 0.3333, 0.6667, 0.5225], ["N", 0.3333, 0.1667, 0.5225], ["N", 0.5, 0.5, 0.5225], ["N", 0.6667, 0.8333, 0.5225], ["N", 0.5, 0.0, 0.5225], ["N", 0.6667, 0.3333, 0.5225], ["N", 0.8333, 0.6667, 0.5225], ["N", 0.8333, 0.1667, 0.5225], ["Ga", 0.0, 0.5, 0.4813], ["Ga", 0.1667, 0.8333, 0.4813], ["Ga", 0.0, 0.0, 0.4813], ["Ga", 0.1667, 0.3333, 0.4813], ["Ga", 0.3333, 0.6667, 0.4813], ["Ga", 0.3333, 0.1667, 0.4813], ["Ga", 0.5, 0.5, 0.4813], ["Ga", 0.6667, 0.8333, 0.4813], ["Ga", 0.5, 0.0, 0.4813], ["Ga", 0.6667, 0.3333, 0.4813], ["Ga", 0.8333, 0.6667, 0.4813], ["Ga", 0.8333, 0.1667, 0.4813], ["N", 0.1667, 0.6667, 0.4678], ["N", 0.3333, 1.0, 0.4678], ["N", 0.1667, 0.1667, 0.4678], ["N", 0.3333, 0.5, 0.4678], ["N", 0.5, 0.8333, 0.4678], ["N", 0.5, 0.3333, 0.4678], ["N", 0.6667, 0.6667, 0.4678], ["N", 0.8333, 1.0, 0.4678], ["N", 0.6667, 0.1667, 0.4678], ["N", 0.8333, 0.5, 0.4678], ["N", 0.0, 0.8333, 0.4678], ["N", 1.0, 0.3333, 0.4678], ["Ga", 0.1667, 0.6667, 0.4266], ["Ga", 0.3333, 1.0, 0.4266], ["Ga", 0.1667, 0.1667, 0.4266], ["Ga", 0.3333, 0.5, 0.4266], ["Ga", 0.5, 0.8333, 0.4266], ["Ga", 0.5, 0.3333, 0.4266], ["Ga", 0.6667, 0.6667, 0.4266], ["Ga", 0.8333, 1.0, 0.4266], ["Ga", 0.6667, 0.1667, 0.4266], ["Ga", 0.8333, 0.5, 0.4266], ["Ga", 0.0, 0.8333, 0.4266], ["Ga", 1.0, 0.3333, 0.4266], ["N", 0.0, 0.5, 0.4132], ["N", 0.1667, 0.8333, 0.4132], ["N", 0.0, 0.0, 0.4132], ["N", 0.1667, 0.3333, 0.4132], ["N", 0.3333, 0.6667, 0.4132], ["N", 0.3333, 0.1667, 0.4132], ["N", 0.5, 0.5, 0.4132], ["N", 0.6667, 0.8333, 0.4132], ["N", 0.5, 0.0, 0.4132], ["N", 0.6667, 0.3333, 0.4132], ["N", 0.8333, 0.6667, 0.4132], ["N", 0.8333, 0.1667, 0.4132], ["Ga", 0.0, 0.5, 0.372], ["Ga", 0.1667, 0.8333, 0.372], ["Ga", 0.0, 0.0, 0.372], ["Ga", 0.1667, 0.3333, 0.372], ["Ga", 0.3333, 0.6667, 0.372], ["Ga", 0.3333, 0.1667, 0.372], ["Ga", 0.5, 0.5, 0.372], ["Ga", 0.6667, 0.8333, 0.372], ["Ga", 0.5, 0.0, 0.372], ["Ga", 0.6667, 0.3333, 0.372], ["Ga", 0.8333, 0.6667, 0.372], ["Ga", 0.8333, 0.1667, 0.372], ["N", 0.1667, 0.6667, 0.3585], ["N", 0.3333, 1.0, 0.3585], ["N", 0.1667, 0.1667, 0.3585], ["N", 0.3333, 0.5, 0.3585], ["N", 0.5, 0.8333, 0.3585], ["N", 0.5, 0.3333, 0.3585], ["N", 0.6667, 0.6667, 0.3585], ["N", 0.8333, 1.0, 0.3585], ["N", 0.6667, 0.1667, 0.3585], ["N", 0.8333, 0.5, 0.3585], ["N", 0.0, 0.8333, 0.3585], ["N", 1.0, 0.3333, 0.3585], ["H", 0.3333, 1.0, 0.337], ["H", 0.1667, 0.1667, 0.337], ["H", 0.3333, 0.5, 0.337], ["H", 0.5, 0.8333, 0.337], ["H", 0.6667, 0.6667, 0.337], ["H", 0.6667, 0.1667, 0.337], ["H", 0.8333, 0.5, 0.337], ["H", 0.0, 0.8333, 0.337], ["H", 1.0, 0.3333, 0.337], ["Ga", 0.9996, 0.4988, 0.0013], ["Ga", 0.1647, 0.8457, 0.9975], ["Ga", 0.9916, 0.9973, 0.9961], ["Ga", 0.1687, 0.3413, 0.0007], ["Ga", 0.3406, 0.6861, 0.0008], ["Ga", 0.329, 0.1735, 0.9986], ["Ga", 0.4948, 0.5031, 0.9998], ["Ga", 0.6696, 0.8385, 0.0033], ["Ga", 0.4906, 0.9851, 0.0003], ["Ga", 0.6601, 0.3403, 0.9994], ["Ga", 0.8418, 0.6677, 0.0008], ["Ga", 0.8363, 0.1692, 0.0012], ["N", 0.1655, 0.675, 0.0113], ["N", 0.3347, 0.0068, 0.0127], ["N", 0.1589, 0.1671, 0.0125], ["N", 0.3336, 0.5123, 0.0136], ["N", 0.5072, 0.8354, 0.0179], ["N", 0.4947, 0.3362, 0.0137], ["N", 0.6705, 0.668, 0.0118], ["N", 0.8355, 0.0028, 0.0144], ["N", 0.6614, 0.1662, 0.0099], ["N", 0.8322, 0.4974, 0.0147], ["N", 0.0015, 0.8405, 0.0136], ["N", 0.0009, 0.3357, 0.015], ["Ga", 0.1665, 0.6684, 0.0539], ["Ga", 0.3334, 0.0014, 0.054], ["Ga", 0.1646, 0.1657, 0.0537], ["Ga", 0.3334, 0.5018, 0.0546], ["Ga", 0.5008, 0.8335, 0.057], ["Ga", 0.4987, 0.3329, 0.0545], ["Ga", 0.6671, 0.6663, 0.0542], ["Ga", 0.8352, 0.0006, 0.055], ["Ga", 0.6654, 0.1664, 0.0535], ["Ga", 0.8331, 0.4994, 0.0551], ["Ga", 0.0011, 0.8355, 0.0543], ["Ga", 0.0007, 0.3336, 0.0553], ["N", 0.0, 0.5, 0.0681], ["N", 0.1667, 0.8333, 0.0681], ["N", 0.0, 0.0, 0.0681], ["N", 0.1667, 0.3333, 0.0681], ["N", 0.3333, 0.6667, 0.0681], ["N", 0.3333, 0.1667, 0.0681], ["N", 0.5, 0.5, 0.0681], ["N", 0.6667, 0.8333, 0.0681], ["N", 0.5, 0.0, 0.0681], ["N", 0.6667, 0.3333, 0.0681], ["N", 0.8333, 0.6667, 0.0681], ["N", 0.8333, 0.1667, 0.0681], ["Ga", 0.0, 0.5, 0.1093], ["Ga", 0.1667, 0.8333, 0.1093], ["Ga", 0.0, 0.0, 0.1093], ["Ga", 0.1667, 0.3333, 0.1093], ["Ga", 0.3333, 0.6667, 0.1093], ["Ga", 0.3333, 0.1667, 0.1093], ["Ga", 0.5, 0.5, 0.1093], ["Ga", 0.6667, 0.8333, 0.1093], ["Ga", 0.5, 0.0, 0.1093], ["Ga", 0.6667, 0.3333, 0.1093], ["Ga", 0.8333, 0.6667, 0.1093], ["Ga", 0.8333, 0.1667, 0.1093], ["N", 0.1667, 0.6667, 0.1228], ["N", 0.3333, 1.0, 0.1228], ["N", 0.1667, 0.1667, 0.1228], ["N", 0.3333, 0.5, 0.1228], ["N", 0.5, 0.8333, 0.1228], ["N", 0.5, 0.3333, 0.1228], ["N", 0.6667, 0.6667, 0.1228], ["N", 0.8333, 1.0, 0.1228], ["N", 0.6667, 0.1667, 0.1228], ["N", 0.8333, 0.5, 0.1228], ["N", 0.0, 0.8333, 0.1228], ["N", 1.0, 0.3333, 0.1228], ["Ga", 0.1667, 0.6667, 0.164], ["Ga", 0.3333, 1.0, 0.164], ["Ga", 0.1667, 0.1667, 0.164], ["Ga", 0.3333, 0.5, 0.164], ["Ga", 0.5, 0.8333, 0.164], ["Ga", 0.5, 0.3333, 0.164], ["Ga", 0.6667, 0.6667, 0.164], ["Ga", 0.8333, 1.0, 0.164], ["Ga", 0.6667, 0.1667, 0.164], ["Ga", 0.8333, 0.5, 0.164], ["Ga", 0.0, 0.8333, 0.164], ["Ga", 1.0, 0.3333, 0.164], ["N", 0.0, 0.5, 0.1775], ["N", 0.1667, 0.8333, 0.1775], ["N", 0.0, 0.0, 0.1775], ["N", 0.1667, 0.3333, 0.1775], ["N", 0.3333, 0.6667, 0.1775], ["N", 0.3333, 0.1667, 0.1775], ["N", 0.5, 0.5, 0.1775], ["N", 0.6667, 0.8333, 0.1775], ["N", 0.5, 0.0, 0.1775], ["N", 0.6667, 0.3333, 0.1775], ["N", 0.8333, 0.6667, 0.1775], ["N", 0.8333, 0.1667, 0.1775], ["Ga", 0.0, 0.5, 0.2187], ["Ga", 0.1667, 0.8333, 0.2187], ["Ga", 0.0, 0.0, 0.2187], ["Ga", 0.1667, 0.3333, 0.2187], ["Ga", 0.3333, 0.6667, 0.2187], ["Ga", 0.3333, 0.1667, 0.2187], ["Ga", 0.5, 0.5, 0.2187], ["Ga", 0.6667, 0.8333, 0.2187], ["Ga", 0.5, 0.0, 0.2187], ["Ga", 0.6667, 0.3333, 0.2187], ["Ga", 0.8333, 0.6667, 0.2187], ["Ga", 0.8333, 0.1667, 0.2187], ["N", 0.1667, 0.6667, 0.2322], ["N", 0.3333, 1.0, 0.2322], ["N", 0.1667, 0.1667, 0.2322], ["N", 0.3333, 0.5, 0.2322], ["N", 0.5, 0.8333, 0.2322], ["N", 0.5, 0.3333, 0.2322], ["N", 0.6667, 0.6667, 0.2322], ["N", 0.8333, 1.0, 0.2322], ["N", 0.6667, 0.1667, 0.2322], ["N", 0.8333, 0.5, 0.2322], ["N", 0.0, 0.8333, 0.2322], ["N", 1.0, 0.3333, 0.2322], ["H", 0.3333, 1.0, 0.2536], ["H", 0.1667, 0.1667, 0.2536], ["H", 0.3333, 0.5, 0.2536], ["H", 0.5, 0.8333, 0.2536], ["H", 0.6667, 0.6667, 0.2536], ["H", 0.6667, 0.1667, 0.2536], ["H", 0.8333, 0.5, 0.2536], ["H", 0.0, 0.8333, 0.2536], ["H", 1.0, 0.3333, 0.2536], ["Al", 0.5187, 0.9183, 0.76], ["Al", 0.3951, 0.7534, 0.7079], ["O", 0.6871, 0.3875, 0.8611], ["O", 0.2325, 0.0576, 0.9077], ["Al", 0.3552, 0.2278, 0.8467], ["Al", 0.1512, 0.4735, 0.6472], ["O", 0.4662, 0.7589, 0.6698], ["O", 0.8339, 0.8323, 0.6792], ["O", 0.6371, 0.4643, 0.7854], ["Al", 0.3953, 0.8591, 0.8495], ["O", 0.2134, 0.7068, 0.9193], ["B", 0.08, 0.9751, 0.8457], ["O", 0.4416, 0.1601, 0.8665], ["O", 0.2627, 0.795, 0.7054], ["O", 0.8851, 0.9305, 0.7738], ["O", 0.8085, 0.3572, 0.6765], ["Al", 0.4802, 0.6304, 0.823], ["Al", 0.2282, 0.1108, 0.7136], ["Al", 0.9948, 0.6717, 0.8346], ["O", 0.0623, 0.7897, 0.7305], ["O", 0.675, 0.0511, 0.6722], ["O", 0.1197, 0.32, 0.6289], ["O", 0.5535, 0.011, 0.8635], ["Al", 0.7535, 0.6423, 0.7964], ["Al", 0.1533, 0.1486, 0.8908], ["O", 0.6842, 0.8379, 0.63], ["Al", 0.2688, 0.0232, 0.8007], ["Al", 0.3478, 0.0215, 0.8899], ["O", 0.5414, 0.2291, 0.6751], ["O", 0.9621, 0.4429, 0.9632], ["O", 0.0191, 0.842, 0.8371], ["O", 0.8577, 0.6881, 0.6291], ["O", 0.9483, 0.2928, 0.9129], ["Al", 0.2647, 0.4352, 0.7017], ["Al", 0.7115, 0.211, 0.6523], ["B", 0.4071, 0.1206, 0.7574], ["B", 0.5268, 0.8346, 0.9536], ["O", 0.2981, 0.2002, 0.9614], ["N", 0.3527, 0.5863, 0.7238], ["B", 0.8243, 0.1888, 0.9018], ["O", 0.4616, 0.4885, 0.962], ["Al", 0.5907, 0.9082, 0.6493], ["Al", 0.9382, 0.0722, 0.7486], ["Al", 0.9526, 0.9873, 0.6958], ["Al", 0.6623, 0.3024, 0.7027], ["O", 0.2075, 0.0779, 0.8308], ["O", 0.0076, 0.6529, 0.6776], ["O", 0.7293, 0.2007, 0.7218], ["O", 0.9892, 0.5944, 0.8692], ["Al", 0.4029, 0.4564, 0.8848], ["O", 0.9199, 0.667, 0.9657], ["O", 0.0308, 0.5307, 0.6294], ["Al", 0.3454, 0.6676, 0.9077], ["Al", 0.7126, 0.8752, 0.7858], ["O", 0.4085, 0.5198, 0.7894], ["O", 0.4723, 0.5617, 0.8559], ["O", 0.504, 0.7837, 0.9271], ["Al", 0.663, 0.4052, 0.8248], ["Al", 0.9802, 0.1565, 0.6437], ["O", 0.0502, 0.021, 0.732], ["O", 0.1472, 0.8969, 0.7777], ["N", 0.9616, 0.9579, 0.9547], ["Al", 0.0098, 0.3233, 0.9468], ["O", 0.4013, 0.7378, 0.8228], ["N", 0.7475, 0.045, 0.9111], ["O", 0.1419, 0.8381, 0.6298], ["O", 0.4666, 0.4004, 0.914], ["N", 0.3302, 0.7769, 0.7646], ["Al", 0.3973, 0.6337, 0.76], ["Al", 0.3064, 0.8629, 0.9409], ["O", 0.2032, 0.9167, 0.9597], ["O", 0.9311, 0.4757, 0.7294], ["O", 0.8193, 0.9974, 0.7207], ["O", 0.5356, 0.9122, 0.722], ["Al", 0.877, 0.3103, 0.7445], ["O", 0.1435, 0.2083, 0.9241], ["O", 0.9737, 0.2378, 0.7549], ["Al", 0.8492, 0.4979, 0.9497], ["N", 0.4134, 0.8384, 0.9686], ["O", 0.8856, 0.1654, 0.9641], ["O", 0.2615, 0.2801, 0.7073], ["O", 0.7778, 0.2474, 0.8806], ["O", 0.5038, 0.4359, 0.6302], ["B", 0.3833, 0.6359, 0.6555], ["O", 0.6831, 0.0214, 0.7846], ["Al", 0.6635, 0.1745, 0.7879], ["O", 0.1099, 0.6513, 0.8143], ["O", 0.6725, 0.4119, 0.9627], ["Al", 0.8224, 0.0092, 0.9433], ["Al", 0.0022, 0.6699, 0.6415], ["Al", 0.1021, 0.7325, 0.8929], ["Al", 0.6976, 0.0393, 0.7085], ["Al", 0.6207, 0.1945, 0.8585], ["O", 0.9832, 0.1406, 0.6787], ["O", 0.1764, 0.3826, 0.9624], ["O", 0.5227, 0.9818, 0.6274], ["O", 0.6407, 0.281, 0.6266], ["O", 0.2481, 0.8597, 0.8717], ["O", 0.3064, 0.4969, 0.9101], ["N", 0.1369, 0.9808, 0.6831], ["O", 0.1, 0.4522, 0.6831], ["Al", 0.2727, 0.7593, 0.8012], ["Al", 0.1611, 0.0048, 0.6455], ["O", 0.039, 0.0284, 0.8668], ["O", 0.478, 0.3585, 0.8256], ["O", 0.8175, 0.578, 0.8227], ["O", 0.8528, 0.6724, 0.7656], ["O", 0.2787, 0.2891, 0.8705], ["Al", 0.1605, 0.0554, 0.9422], ["Al", 0.4479, 0.3726, 0.7886], ["O", 0.3125, 0.6344, 0.6305], ["O", 0.014, 0.7928, 0.9123], ["N", 0.3321, 0.0517, 0.7334], ["O", 0.8191, 0.4822, 0.9153], ["Al", 0.9946, 0.8524, 0.7573], ["Al", 0.837, 0.832, 0.6439], ["Al", 0.495, 0.2846, 0.6444], ["O", 0.8364, 0.179, 0.6297], ["O", 0.3434, 0.9294, 0.818], ["Al", 0.3062, 0.3616, 0.9401], ["O", 0.3279, 0.5068, 0.666], ["O", 0.7214, 0.6717, 0.9353], ["O", 0.3236, 0.1448, 0.6304], ["O", 0.4362, 0.9819, 0.9164], ["Al", 0.5635, 0.935, 0.8976], ["O", 0.5681, 0.7805, 0.7645], ["O", 0.6697, 0.7324, 0.8099], ["Al", 0.9008, 0.7745, 0.9386], ["Al", 0.7769, 0.4855, 0.7535], ["Al", 0.2401, 0.8575, 0.7434], ["O", 0.7838, 0.3373, 0.7719], ["Al", 0.834, 0.4388, 0.8821], ["O", 0.4299, 0.7741, 0.8792], ["Al", 0.9656, 0.486, 0.693], ["Al", 0.5972, 0.4985, 0.9392], ["N", 0.9968, 0.0019, 0.6298], ["O", 0.6484, 0.2325, 0.821], ["Al", 0.1186, 0.814, 0.6957], ["N", 0.3731, 0.1892, 0.7798], ["O", 0.6617, 0.8895, 0.9646], ["O", 0.6602, 0.418, 0.7262], ["O", 0.5128, 0.0826, 0.7664]]}, "definitions": "The barrier for holes is the channel's valence edge less the insulator's, and that for electrons is the insulator's conduction edge less the channel's. By our own rule, the glass's valence edge passes over one filled level for every 20 anions, which in oxides usually puts it 0.2 to 0.7 eV under the highest, and with nitrogen can put it further. Its conduction edge passes over up to as many empty levels that are spread over fewer than ten atoms.", "run_times": ["r²SCAN and HSE06 on the channel's crystal (4 atoms): 11 s on 16 vCPUs (Intel Xeon).", "melt, quench and vibrations of the glass with PET-MAD, 6 runs (124 atoms): 2,719 to 2,850 s each on 4 vCPUs (AMD EPYC).", "r²SCAN relaxation of the glass in the DFT code, 6 runs (124 atoms): 124 to 385 s each on 16 vCPUs (AMD EPYC, Intel Xeon).", "levels of the glass in the DFT code, once with HSE06 and twice with dielectric-dependent PBE0, 6 runs (124 atoms): 213 to 291 s each on 16 vCPUs (Intel Xeon).", "melt and quench of the insulator on the channel with PET-MAD, 10 runs (310 atoms): 1,317 to 3,810 s each on 16 vCPUs (AMD EPYC, Intel Xeon).", "r²SCAN relaxation of the stack in the DFT code, 10 runs (400 atoms): 269 to 1,374 s each on 16 vCPUs (AMD EPYC, Intel Xeon)."]}